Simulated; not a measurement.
{"material": "amorphous SiO₂/largely crystalline HfO₂ with an oxide layer of 75% Lu and 25% La", "family": "dipole layers between amorphous silica and largely crystalline hafnia", "design": {"dopant": "La", "codopant": "Lu", "share": 75}, "added_cations_1e14_per_cm2": {"La": 1.81, "Lu": 5.44}, "method": "Learned potentials made this structure. NEP89 quenched the two films, and PET-MAD relaxed them, and then, with every mass set to 25 u, melted the middle of the stack at 5000 K, held it at 3200 K for 4.5 ps, cooled it to 1400 K in 9 ps and then to 100 K, and relaxed it. r²SCAN at 500 eV (PAW, Γ point, dipole correction) then relaxed it for up to 12 steps, towards 0.12 eV/Å. Atoms tagged 0 stayed where the potentials put them, and those tagged 2 moved as one body. The undoped stacks' and crystalline oxides' values were calculated beforehand in the DFT code, with the same PAW files. A threshold shift is the vacuum step of a blank, which is the same stack with a layer of HfO₂, less this stack's.", "check_against_measurements": "This method missed its check: for six elements, differences between mean shifts were 0.32 V off, where 0.25 was allowed and predicting no change gives 0.44. That supports a large change's direction, and not its size. The other quantities are unchecked. No measured shift was compared for Lu.", "limits": "There is no silicon channel, gate metal or fixed charge, and the layer was put at the interface by hand. The potentials have no explicit long-range electrostatics. PET-MAD's energies favour large dipoles more than r²SCAN's do, so it probably exaggerates differences between layers. The slab's free faces can set its gap. The melt's height is fixed by an assumed volume for each oxide, which the added thickness mostly repeats.", "note": "This is one small glass. Its step scatters from glass to glass by 0.6 to 1.2 V, depending on the layer, so only the mean of many is a prediction. A state's shares are as the DFT code divides it among the atoms, and another division would give other shares.", "zero_of_the_shifts": "The blank only adds HfO₂ to HfO₂, which should shift nothing, yet its vacuum step lies 0.26 ± 0.05 V from that of the stack with no layer, for an unknown cause. So the zero of these shifts is unsure by about that much, and those from the blank were mostly more negative than the measured ones.", "threshold_shift_of_all_cells_V": {"mean": -0.294, "standard_error": 0.073, "cells": 128, "mean_from_the_stack_with_no_layer": -0.029}, "r2SCAN": {"vacuum_step_hafnia_less_silica_eV": 0.004, "slab_gap_eV": 3.993, "highest_filled_state_shares": {"O": 0.81, "Si": 0.0, "Hf": 0.03, "Lu": 0.15, "La": 0.0}, "lowest_empty_state_shares": {"O": 0.7, "Si": 0.2, "Hf": 0.01, "Lu": 0.06, "La": 0.03}, "threshold_shift_V": -1.574, "largest_force_left_eV_per_angstrom": 0.12, "dopants": {"La": {"effective_coordination_number": 4.32, "oxygen_bond_angstrom": 2.348, "share_of_its_oxygens_on_Si": 0.6, "share_of_its_oxygens_on_Hf": 0.5}, "Lu": {"effective_coordination_number": 4.9, "oxygen_bond_angstrom": 2.164, "share_of_its_oxygens_on_Si": 0.43, "share_of_its_oxygens_on_Hf": 0.61}}, "Si_O_Si_bridges": 40, "oxygens_on_one_Si": 16, "O_O_bonds": 0}, "structure_from_the_learned_potentials": {"cell_angstrom": [10.5, 10.5, 29.0], "elements": "O Si Si O O Si Si O O Si O O O O O O Si Si O O O O O Si O O O O O Si O O Si Si Si O O O O O Si O Si O O Si O Si O O O O O O Si Si Si O Si O Si O O O O O Si Si Si O O O O O O O Hf O O Hf Hf O Hf O Hf O O Hf O O O Hf O O Hf O Hf O O Hf O O O O Hf O O O Hf Hf O O O Hf O Hf O Hf O O O Hf O Hf O Hf O O O Hf O O Hf O O Hf O Hf O O O Hf O O O O O Lu O Lu Lu O O La O Lu O O O La Lu Lu O O", "tags": "01110110100100100000110011110000010110001101001101000110001101001101100012212112121121211212222111121122221221122221211121122112121112212211212211111111111111111111", "positions_angstrom": [[3.617, 1.126, 7.314], [8.428, 1.304, 11.994], [5.695, 8.988, 14.595], [7.078, 0.471, 9.189], [2.63, 7.328, 5.487], [9.798, 6.057, 10.059], [2.437, 1.619, 11.285], [6.095, 4.151, 5.724], [6.757, 8.319, 13.527], [1.507, 3.139, 6.11], [9.418, 0.23, 5.941], [9.657, 7.283, 11.049], [2.141, 4.634, 5.871], [0.182, 6.115, 5.933], [6.001, 2.918, 10.122], [10.441, 2.784, 5.777], [6.279, 2.517, 5.914], [1.749, 6.162, 6.263], [7.219, 9.412, 6.792], [8.988, 1.961, 7.864], [2.566, 8.194, 12.624], [6.948, 0.682, 11.987], [2.459, 2.173, 5.213], [8.832, 9.543, 6.893], [9.429, 2.318, 19.341], [2.008, 8.297, 9.974], [8.727, 4.858, 10.637], [2.563, 4.686, 12.144], [9.32, 8.074, 6.497], [2.61, 7.685, 8.582], [4.846, 8.746, 6.254], [6.202, 2.205, 7.513], [6.778, 5.261, 6.714], [3.708, 3.837, 12.932], [9.443, 6.507, 6.869], [4.809, 7.558, 14.91], [9.188, 1.132, 10.525], [1.699, 2.822, 7.705], [9.465, 6.393, 8.5], [7.808, 2.2, 5.462], [1.139, 4.293, 11.516], [5.757, 6.728, 10.885], [3.26, 8.761, 6.03], [0.72, 5.21, 10.252], [5.09, 1.649, 5.198], [9.194, 1.832, 6.239], [3.204, 1.564, 9.822], [2.731, 8.994, 11.27], [9.324, 9.931, 8.392], [3.536, 5.541, 16.672], [3.969, 6.852, 8.896], [2.619, 8.9, 7.508], [6.53, 4.688, 8.214], [7.816, 5.364, 12.913], [4.282, 4.322, 15.941], [3.077, 2.262, 8.341], [6.088, 8.315, 7.16], [6.265, 6.781, 6.67], [8.922, 4.398, 12.256], [3.485, 2.218, 12.409], [3.602, 1.123, 5.683], [1.3, 1.379, 14.946], [8.343, 5.433, 6.37], [1.749, 6.509, 7.87], [6.471, 9.565, 15.864], [8.318, 2.911, 12.306], [5.746, 3.326, 8.591], [8.635, 0.793, 9.018], [5.025, 7.675, 9.883], [5.972, 8.356, 8.793], [3.092, 10.142, 5.18], [4.138, 3.494, 8.441], [8.898, 1.988, 16.104], [0.246, 7.801, 21.796], [0.295, 9.552, 23.751], [9.201, 7.596, 17.85], [1.661, 9.55, 22.276], [4.229, 5.719, 19.451], [4.035, 2.928, 16.775], [6.91, 2.543, 22.295], [10.412, 7.807, 19.612], [5.499, 0.798, 21.806], [8.169, 2.679, 17.803], [9.552, 9.805, 16.569], [9.502, 4.294, 23.387], [1.643, 4.359, 18.275], [8.354, 9.548, 23.816], [0.1, 4.303, 19.584], [1.435, 6.155, 20.092], [8.021, 4.293, 22.008], [4.298, 2.646, 19.721], [6.91, 6.044, 22.294], [3.097, 9.548, 23.811], [8.356, 6.048, 23.816], [1.661, 2.549, 22.274], [6.258, 9.509, 20.035], [5.409, 7.616, 19.64], [3.472, 3.781, 14.522], [9.348, 9.614, 19.545], [6.913, 9.545, 22.29], [1.451, 9.506, 20.081], [3.685, 8.058, 18.724], [5.54, 2.544, 23.767], [5.494, 4.293, 21.808], [1.66, 6.05, 22.276], [2.776, 7.8, 21.992], [9.44, 6.042, 19.948], [8.024, 7.795, 22.003], [9.5, 7.796, 23.386], [5.551, 4.192, 19.728], [6.671, 6.005, 20.195], [5.496, 7.789, 21.808], [8.354, 2.543, 23.82], [9.502, 0.797, 23.385], [5.541, 6.042, 23.767], [2.482, 9.587, 18.177], [0.244, 4.299, 21.795], [10.295, 7.905, 16.08], [9.25, 0.556, 13.167], [8.751, 7.07, 15.089], [0.297, 2.549, 23.752], [2.622, 6.182, 18.334], [2.68, 9.516, 16.13], [4.243, 4.297, 23.389], [5.539, 9.546, 23.758], [10.022, 0.642, 15.116], [2.219, 0.042, 11.552], [2.778, 0.798, 21.99], [6.718, 4.13, 18.092], [4.243, 7.796, 23.389], [6.771, 2.55, 20.243], [0.109, 9.129, 14.414], [0.06, 0.711, 19.719], [2.774, 4.302, 21.992], [0.296, 6.048, 23.753], [5.596, 0.94, 19.616], [0.249, 0.803, 21.794], [4.244, 0.796, 23.387], [3.963, 0.412, 18.465], [1.341, 2.532, 20.19], [8.027, 0.796, 22.0], [2.867, 8.156, 14.645], [3.098, 2.549, 23.803], [3.097, 6.051, 23.808], [4.334, 9.044, 10.661], [4.467, 9.91, 14.025], [10.473, 4.469, 12.649], [6.454, 4.844, 11.137], [1.207, 7.806, 17.94], [6.757, 6.294, 14.577], [2.671, 2.451, 18.454], [1.482, 7.019, 15.344], [1.228, 2.68, 11.147], [9.022, 8.426, 12.947], [1.272, 0.781, 18.089], [5.611, 0.69, 10.49], [6.993, 0.967, 18.161], [9.361, 4.379, 17.94], [5.769, 4.726, 15.504], [3.438, 1.167, 15.196], [7.974, 5.954, 18.408], [7.694, 9.418, 17.677], [6.532, 7.586, 18.047], [5.143, 4.371, 12.604]]}, "structure_after_r2SCAN": {"cell_angstrom": [10.5, 10.5, 29.0], "elements": "O Si Si O O Si Si O O Si O O O O O O Si Si O O O O O Si O O O O O Si O O Si Si Si O O O O O Si O Si O O Si O Si O O O O O O Si Si Si O Si O Si O O O O O Si Si Si O O O O O O O Hf O O Hf Hf O Hf O Hf O O Hf O O O Hf O O Hf O Hf O O Hf O O O O Hf O O O Hf Hf O O O Hf O Hf O Hf O O O Hf O Hf O Hf O O O Hf O O Hf O O Hf O Hf O O O Hf O O O O O Lu O Lu Lu O O La O Lu O O O La Lu Lu O O", "tags": "01110110100100100000110011110000010110001101001101000110001101001101100012212112121121211212222111121122221221122221211121122112121112212211212211111111111111111111", "positions_angstrom": [[3.617, 1.126, 7.314], [8.626, 1.229, 12.024], [5.893, 8.791, 14.364], [7.091, 0.492, 9.258], [2.63, 7.328, 5.487], [9.923, 5.93, 10.001], [2.468, 1.534, 11.264], [6.095, 4.151, 5.724], [6.962, 8.117, 13.321], [1.507, 3.139, 6.11], [9.418, 0.23, 5.941], [9.822, 7.151, 10.987], [2.141, 4.634, 5.871], [0.182, 6.115, 5.933], [6.049, 2.927, 10.109], [10.441, 2.784, 5.777], [6.279, 2.517, 5.914], [1.749, 6.162, 6.263], [7.219, 9.412, 6.792], [8.988, 1.961, 7.864], [2.645, 8.041, 12.516], [7.105, 0.708, 12.062], [2.459, 2.173, 5.213], [8.832, 9.543, 6.893], [9.689, 1.961, 19.154], [1.991, 8.305, 9.947], [8.87, 4.726, 10.587], [2.725, 4.569, 12.058], [9.32, 8.074, 6.497], [2.61, 7.685, 8.582], [4.846, 8.746, 6.254], [6.202, 2.205, 7.513], [6.778, 5.261, 6.714], [3.88, 3.688, 12.809], [9.443, 6.507, 6.869], [4.994, 7.37, 14.68], [9.279, 1.109, 10.502], [1.699, 2.822, 7.705], [9.465, 6.393, 8.5], [7.808, 2.2, 5.462], [1.262, 4.238, 11.488], [5.772, 6.708, 10.855], [3.26, 8.761, 6.03], [0.853, 5.088, 10.163], [5.09, 1.649, 5.198], [9.194, 1.832, 6.239], [3.146, 1.508, 9.772], [2.763, 8.947, 11.238], [9.324, 9.931, 8.392], [3.758, 5.327, 16.444], [3.969, 6.852, 8.896], [2.619, 8.9, 7.508], [6.53, 4.688, 8.214], [7.934, 5.29, 12.839], [4.516, 4.087, 15.772], [3.077, 2.262, 8.341], [6.088, 8.315, 7.16], [6.265, 6.781, 6.67], [9.072, 4.333, 12.235], [3.675, 2.088, 12.241], [3.602, 1.123, 5.683], [1.585, 1.154, 14.823], [8.343, 5.433, 6.37], [1.749, 6.509, 7.87], [6.682, 9.254, 15.674], [8.614, 2.815, 12.396], [5.746, 3.326, 8.591], [8.647, 0.793, 9.03], [5.032, 7.668, 9.878], [5.972, 8.356, 8.793], [3.092, 10.142, 5.18], [4.138, 3.494, 8.441], [9.144, 1.722, 15.944], [0.509, 7.433, 21.577], [0.558, 9.184, 23.532], [9.449, 7.279, 17.687], [1.924, 9.182, 22.057], [4.498, 5.364, 19.211], [4.306, 2.707, 16.628], [7.172, 2.175, 22.076], [10.673, 7.46, 19.434], [5.761, 0.43, 21.587], [8.398, 2.339, 17.651], [9.788, 9.544, 16.456], [9.764, 3.926, 23.168], [1.912, 4.026, 18.07], [8.616, 9.18, 23.597], [0.366, 3.946, 19.372], [1.7, 5.81, 19.888], [8.284, 3.925, 21.789], [4.559, 2.287, 19.541], [7.172, 5.676, 22.075], [3.359, 9.18, 23.592], [8.618, 5.68, 23.597], [1.923, 2.181, 22.054], [6.525, 9.135, 19.76], [5.677, 7.243, 19.404], [3.669, 3.552, 14.39], [9.604, 9.264, 19.376], [7.176, 9.177, 22.071], [1.717, 9.16, 19.873], [3.939, 7.729, 18.555], [5.802, 2.176, 23.548], [5.757, 3.925, 21.589], [1.922, 5.682, 22.057], [3.038, 7.432, 21.773], [9.712, 5.686, 19.755], [8.287, 7.427, 21.784], [9.762, 7.428, 23.167], [5.806, 3.836, 19.516], [6.938, 5.642, 19.973], [5.758, 7.421, 21.589], [8.617, 2.175, 23.601], [9.765, 0.429, 23.166], [5.803, 5.674, 23.548], [2.748, 9.26, 17.997], [0.507, 3.931, 21.576], [10.544, 7.654, 15.951], [9.481, 0.369, 13.091], [8.986, 6.892, 14.956], [0.56, 2.181, 23.533], [2.87, 5.863, 18.15], [2.921, 9.237, 15.948], [4.506, 3.929, 23.17], [5.802, 9.178, 23.538], [10.317, 0.398, 15.021], [2.236, -0.028, 11.562], [3.041, 0.43, 21.771], [6.965, 3.79, 17.871], [4.506, 7.428, 23.17], [7.046, 2.195, 20.003], [0.393, 8.916, 14.311], [0.309, 0.355, 19.514], [3.037, 3.934, 21.773], [0.558, 5.68, 23.534], [5.853, 0.588, 19.399], [0.512, 0.435, 21.575], [4.507, 0.428, 23.168], [4.226, 0.095, 18.214], [1.599, 2.177, 19.978], [8.289, 0.428, 21.781], [3.021, 7.878, 14.498], [3.36, 2.181, 23.584], [3.36, 5.683, 23.589], [4.345, 9.026, 10.636], [4.736, 9.768, 13.771], [10.62, 4.541, 12.61], [6.599, 4.875, 11.072], [1.463, 7.489, 17.743], [6.953, 6.178, 14.597], [2.923, 2.109, 18.276], [1.679, 6.708, 15.155], [1.266, 2.601, 11.23], [9.236, 8.275, 12.872], [1.527, 0.44, 17.881], [5.686, 0.743, 10.659], [7.228, 0.619, 17.937], [9.626, 4.023, 17.747], [5.996, 4.49, 15.321], [3.722, 0.918, 15.083], [8.252, 5.595, 18.212], [7.913, 9.075, 17.512], [6.763, 7.183, 17.769], [5.301, 4.241, 12.472]]}, "run_times": ["melt and quench of 2 cells with the learned potential PET-MAD, 64 runs (164 atoms): 2,063 to 4,478 s each on 4 vCPUs (AMD EPYC, Intel Xeon).", "r²SCAN relaxation, 128 runs (164 atoms): 134 to 1,118 s each on 16 vCPUs (AMD EPYC, Intel Xeon).", "HSE06 single point, 4 runs (164 atoms): 460 to 933 s each on 16 vCPUs (AMD EPYC, Intel Xeon)."]}